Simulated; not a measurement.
{"material": "amorphous Ge₃₈In₁₉Se₄₃", "nominal_atomic_percent": {"Ge": 38.0, "In": 19.0, "Se": 43.0}, "how_its_cells_were_made": "A learned potential (a NEP) cooled 6 melts of about 100 atoms (starting temperature 1200 K) at 0.7 K/ps, under 0.3 GPa, and another, PET-MAD, annealed them. VASP, in r²SCAN+rVV10 without spin, then relaxed each glass's atoms and volume at 0 K. The melts were cooled under a load, which was chosen to bring six trial glasses near their measured densities. So fast a quench leaves more disorder than a real glass has, and the composition may really crystallise or unmix.", "cell": "Number 3 of 6. One cell's values scatter about the glass's.", "atoms_in_the_cell": {"Ge": 37, "In": 18, "Se": 42}, "structure": {"method": "A learned potential's quench, last relaxed in r²SCAN+rVV10 by our DFT code.", "cubic_cell_side_angstrom": 13.669, "positions_angstrom": {"Ge": [[12.69, 8.08, 8.15], [3.16, 6.83, 6.29], [11.59, 0.49, 8.67], [6.56, 9.03, 7.76], [9.48, 5.68, 0.64], [7.28, 11.33, 0.34], [5.94, 10.87, 2.42], [0.29, 6.6, 2.6], [3.18, 4.08, 12.14], [12.72, 12.51, 13.43], [2.96, 2.32, 6.93], [7.73, 7.55, 3.22], [1.04, 2.05, 8.59], [13.64, 10.95, 11.73], [9.54, 0.43, 11.83], [9.07, 13.04, 0.48], [1.11, 6.6, 4.91], [9.33, 13.34, 7.85], [2.18, 6.72, 8.6], [13.66, 13.64, 1.76], [13.53, 8.45, 11.92], [9.13, 12.89, 3.94], [4.01, 4.46, 6.06], [4.27, 6.9, 9.86], [4.78, 8.75, 5.88], [12.8, 5.57, 12.62], [12.29, 5.72, 8.66], [7.63, 4.17, 10.87], [8.79, 2.14, 9.97], [2.15, 13.39, 9.32], [7.45, 8.93, 0.07], [0.83, 4.61, 8.82], [5.53, 8.67, 3.45], [13.45, 12.67, 9.7], [5.84, 5.04, 9.34], [7.89, 6.07, 12.38], [0.97, 8.64, 9.55]], "In": [[12.06, 3.07, 0.13], [6.78, 12.75, 10.23], [1.92, 3.21, 3.23], [11.25, 3.15, 4.67], [8.16, 1.55, 1.76], [5.25, 1.41, 10.52], [7.77, 2.18, 7.28], [5.29, 1.0, 3.98], [11.03, 6.69, 5.1], [3.7, 13.12, 0.03], [2.63, 10.7, 8.88], [11.36, 10.33, 3.55], [8.63, 6.95, 8.34], [2.47, 9.54, 1.14], [5.13, 12.58, 5.89], [0.28, 13.18, 5.75], [5.69, 6.73, 0.08], [10.97, 8.5, 11.06]], "Se": [[6.74, 11.51, 7.84], [8.76, 7.91, 5.33], [10.32, 12.2, 5.96], [5.01, 1.11, 7.61], [3.26, 10.65, 6.05], [7.2, 11.34, 4.4], [3.87, 3.64, 9.69], [7.49, 5.41, 2.19], [1.86, 1.32, 1.17], [13.08, 8.26, 5.69], [2.37, 1.01, 4.93], [3.93, 7.46, 2.1], [0.22, 11.97, 3.45], [0.58, 4.29, 5.34], [10.81, 11.38, 0.64], [8.29, 8.34, 11.46], [9.38, 12.1, 10.37], [3.47, 6.7, 12.12], [4.54, 3.75, 3.8], [6.26, 4.87, 6.95], [11.7, 5.78, 2.78], [10.57, 9.14, 8.42], [9.22, 8.67, 1.73], [10.68, 4.98, 7.05], [12.05, 0.75, 12.16], [5.54, 1.16, 1.35], [11.14, 2.65, 9.65], [2.34, 10.88, 12.51], [9.34, 3.19, 0.14], [8.15, 1.57, 4.42], [0.71, 4.17, 11.25], [5.57, 11.6, 12.4], [11.99, 1.51, 2.38], [13.64, 11.39, 7.58], [2.85, 0.79, 11.5], [12.84, 1.59, 6.84], [6.14, 3.07, 12.4], [5.0, 9.15, 9.69], [11.02, 5.73, 10.73], [1.4, 5.0, 1.28], [3.65, 11.65, 2.38], [0.02, 8.76, 1.66]]}}, "density": {"method": "The volume that VASP's r²SCAN+rVV10 gave after the learned potential's quench.", "known_error": "It was about 4% under the measured density in 32 chalcogenide glasses and films.", "g_per_cm3": 5.25}, "thermal_conductivity": {"method": "Calculated by the harmonic theory of Allen and Feldman, in r²SCAN+rVV10 without spin, by our plane-wave PAW DFT code. That relaxed the cell's atoms again at its volume, to 0.003 eV/Å, and found its force constants by perturbation theory, at 300 eV and Γ. They were interpolated to 4×4×4 wavevectors. The long-ranged forces of the Born charges are left out in this cell, and the levels there are smeared by 0.05 eV. A mode's diffusivity sums its couplings to the others by the heat flux, and we gave that sum's delta function a Gaussian's standard deviation of 0.41 meV, which is four spacings of the lower half of the modes. The modes have Bose–Einstein statistics, and the structure is frozen at every temperature. Anharmonicity, the long free paths of sound waves, any electrons' heat and a film's interfaces are left out.", "known_error": "It usually reads low, and it failed its check on changes. For about 35 chalcogenide glasses and films at room temperature, it gave a median of about 0.75 of the measured value, and 0.6 to 1.15 for eight in ten. Most bulk selenides read about 0.7, as did Ge₂Sb₂Te₅, the best-measured film, while one laboratory's films and two Te-rich glasses mostly read high. It followed the changes among bulk Ge–Ga–Se glasses, but among like tellurides it did worse than assuming none. Other temperatures are unchecked, and many such glasses soften or crystallise below 600 K.", "at_300_k_w_per_m_k": 0.204, "along_x_y_and_z_at_300_k_w_per_m_k": [0.193, 0.205, 0.214], "by_temperature_w_per_m_k": {"100 K": 0.18, "150 K": 0.194, "200 K": 0.2, "250 K": 0.202, "300 K": 0.204, "400 K": 0.206, "500 K": 0.206, "600 K": 0.207}, "notes_on_the_results": {"cautions": ["Its response to a field was very uneven, or off by over 10% by the program's estimate, so it was run again without the field."]}}, "run_times": ["r²SCAN+rVV10 relaxation, perturbation theory with a field and Allen–Feldman sums in our DFT code (97 atoms): 1,061 s on 16 vCPUs (Intel Xeon).", "r²SCAN+rVV10 relaxation, perturbation theory and Allen–Feldman sums in our DFT code (97 atoms): 743 s on 16 vCPUs (AMD EPYC)."]}